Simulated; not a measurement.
{"step": "Si–H + H in a bond of the channel → bare Si + H₂, in a cell of charge −1", "site": "a dangling bond on Si, backed by two Si and one Ge (a centre of the Pb family)", "place": "0.9 Å into the Si₀.₇₅Ge₀.₂₅ from interface 1, strained Si₀.₇₅Ge₀.₂₅(001) under SiO₂", "stack": "SiO₂ on strained Si₀.₇₅Ge₀.₂₅(001)", "series": ["H that takes the H off one passivated site (at H106, a dangling bond on Si, backed by two Si and one Ge (a centre of the Pb family)) in a stack of SiO₂ on strained Si₀.₇₅Ge₀.₂₅(001), by that H", "the step X–H + H in a bond of the channel → bare X + H₂, in a cell of charge −1 (X is the site's own atom), at the dangling bonds in a stack of SiO₂ on strained Si₀.₇₅Ge₀.₂₅(001)", "X–H + H in a bond of the channel → bare X + H₂, in a cell of charge −1 (X is the site's own atom), at the dangling bond that H106 leaves in a stack of SiO₂ on Si(001) (model 3), and in stacks of the same bonding, by the channel's share of Ge"], "model": "The clean cell has 208 atoms and is 10.9 × 10.9 Å in the plane. It repeats 18 Å of Si₀.₇₅Ge₀.₂₅ and 12 Å of amorphous SiO₂, with no vacuum. In the plane the Si₀.₇₅Ge₀.₂₅ has r²SCAN's lattice constant of Si (a = 5.444 Å). The alloy is ordered, but its atoms that bond to the film's anions are all Si, and so are those that bear H. Its band edges are those of a 16-atom cell of another order, which in r²SCAN lay within 0.06 eV (about 10% of the gap) of the mean of six random 64-atom ones. The film is one small, fully bonded network of about 2.2 g/cm³, which stands in for the glass. The channel's atoms with one, two and three bonds to O number 2, 5 and 2 at interface 1, and 2, 5 and 0 at interface 2. The cell has the bonds of a model of SiO₂ on Si(001). That is one of 48 networks that were annealed by switching bonds under a model of springs, with six H atoms on chosen sorts of site. The learned potential PET-MAD relaxed the lowest, and r²SCAN chose among eight for a low energy, a clean gap, a small field in the channel and a usual density. The cell was aged until 47 anneals and pushes with PET-MAD proposed nothing that r²SCAN put 0.01 eV lower. r²SCAN then relaxed its atoms and its period. A real interface has many local structures, and this is only one. The disorder of so small a cell leaves a built-in field of about 0.5 V/nm in the film, in HSE06, which shifts its levels with depth. The alloy's order has two planes of pure Si and two of half Ge in turn, which a trend with depth will follow. The three planes beside interface 2 have no Ge.", "method": "Plane-wave PAW DFT in our DFT code, with waves that fade out about a cutoff of 510 eV and end at 561, the one k-point (¼, ¼, ¼) and 0.01 eV of Gaussian smearing. A model of springs sketched routes for this step, with its possible partners and the sides from which they meet. A learned potential followed those, and proposed 4 routes. The meta-GGA r²SCAN took a single point at each one's top, and relaxed the ends of the lowest 3, with all atoms free in a fixed lattice. It ran a climbing-image nudged elastic band of five inner images on 2 of them, and the one with about the lowest top is given, with a preference for the named bonds and for low ends. The screened hybrid HSE06 then relaxed that route's ends and band again. The values in the double range-separated hybrid HISS are single points on HSE06's structures. A charge's periodic images are removed by this study's own solution of Komsa and Pasquarello's model for layered dielectrics. A band edge is the bulk's in the same functional, lined up by the potential in its layer. Every functional's start, top and end were solved with a search for lower electronic states. This is one step at one site of one model, and another mechanism can be lower. The energies have no vibrations, tunnelling or temperature.", "known_errors": "Against 10 measured activation energies of H₂'s reaction with dangling bonds and of the H's loss, with zero-point terms, HSE06 was 0.35 eV off on average (16% of their size). That missed our marks, but beat predicting no change between like cases. The others' mean misses were: HISS 0.36 eV (17%), r²SCAN 0.39 eV (18%). At the Si and Ge of a channel, its barriers counted from H₂ in the gas were on average 0.33 eV too low (21%), and its energies to free an H atom 0.48 eV too high (18%). Some of the measured barriers count from H₂ dissolved in the oxide, which could move that first error by 0.1 eV (6%) either way. Those are all in Si, SiGe, SiC or SiO₂, and no other material's, passivant's or step's energy was checked. In 162 cases drawn at random, a wider search from another seed found a top over 0.1 eV lower in r²SCAN for 11, by up to 1.05 eV (65% of its barrier). In 124 cases, VASP's r²SCAN barrier on the same structures differed by 0.01 eV on average (0.9%). A site alone was relaxed once from the clean stack's structure, with no search for lower forms. ", "notes": ["In HSE06 and r²SCAN H210 starts on Si90 alone, and not midway in a bond.", "In r²SCAN another route's end, with the products placed otherwise, lies 0.06 eV under this one's, so the barrier from there is that much higher."], "conventions": "The reaction energy is the end's less the start's. Each is this route's own local minimum, with the reactants or the products side by side, and their lowest form can lie well under it. Atoms keep their numbers in the clean stack, but for added ones and the site's own H, which follow those, and z runs across the layers. Each near atom is given in one periodic image, so a bond may cross the cell's edge. An IAO charge is an atom's charge in our DFT code's intrinsic atomic orbitals. This thin cell's gap is wider than the bulk's, so it can hold a carrier on atoms that it would leave in a thick layer.", "bonds_in_HSE06": {"broken": ["Si90–H210", "Si100–H209"], "formed": ["Si81–Si90", "H209–H210"]}, "barrier_eV": {"HSE06": 0.93, "HISS": 1.12, "r²SCAN": 0.82}, "reverse_barrier_eV": {"HSE06": 0.76, "HISS": 0.87, "r²SCAN": 0.71}, "reaction_energy_eV": {"HSE06": 0.17, "HISS": 0.24, "r²SCAN": 0.11}, "eV over the neutral dangling bond alone, H₂ in the gas and an electron at the conduction edge of Si₀.₇₅Ge₀.₂₅": {"start": {"HSE06": -0.24, "HISS": -0.28, "r²SCAN": -0.13}, "top": {"HSE06": 0.69, "HISS": 0.84, "r²SCAN": 0.69}, "end": {"HSE06": -0.07, "HISS": -0.04, "r²SCAN": -0.02}}, "agreement_of_the_functionals": {"spread_of_the_barrier": "0.30 eV, or 32% of HSE06's barrier", "all_give_the_reaction_energy_one_sign": true}, "paths": {"HSE06": {"distance_along_it_angstrom": [0.0, 1.13, 2.19, 3.33, 4.32, 4.99, 5.9], "uncorrected_energy_eV": [0.0, 0.08, 0.9, 0.35, 0.16, 0.16, 0.13], "lengths_angstrom": {"Si81–Si90": [3.17, 2.61, 2.49, 2.38, 2.38, 2.39, 2.38], "Si82–H210": [2.93, 2.69, 2.7, 3.14, 3.89, 4.03, 4.2], "Si90–H210": [1.51, 1.53, 1.78, 2.5, 3.09, 3.44, 3.17], "Si100–H209": [1.49, 1.49, 1.79, 2.29, 2.49, 2.84, 2.72], "H209–H210": [2.42, 2.13, 0.97, 0.76, 0.75, 0.74, 0.74]}}, "r²SCAN": {"distance_along_it_angstrom": [0.0, 1.06, 2.24, 3.01, 3.67, 4.34, 5.1], "uncorrected_energy_eV": [0.0, 0.05, 0.79, 0.49, 0.23, 0.11, 0.07], "lengths_angstrom": {"Si81–Si90": [3.17, 2.64, 2.49, 2.39, 2.38, 2.38, 2.38], "Si82–H210": [2.93, 2.69, 2.7, 2.96, 3.37, 3.88, 4.19], "Si90–H210": [1.51, 1.53, 1.78, 2.29, 2.68, 3.09, 3.15], "Si100–H209": [1.49, 1.49, 1.79, 2.16, 2.35, 2.46, 2.75], "H209–H210": [2.43, 2.22, 0.96, 0.77, 0.75, 0.75, 0.74]}}}, "hydrogen's_vibrations_in_r²SCAN": {"moving_atoms_with_all_others_held": ["H209", "H210"], "harmonic_modes_per_cm": {"start": [591, 615, 734, 876, 2023, 2141], "top": ["254i", 693, 888, 1108, 1122, 1438], "end": [219, 256, 371, 417, 516, 4397]}, "zero_point_energy_to_add_eV": {"barrier": {"H": -0.107, "D": -0.076}, "reverse_barrier": {"H": -0.057, "D": -0.041}, "reaction_energy": {"H": -0.05, "D": -0.035}}}, "rates": {"about": "Estimates as (kT/h) exp(−barrier/kT), with any zero-point term above, and with no entropy or tunnelling. They are for atoms that already lie as at that end, so the supply of a reactant isn't in them. A barrier under 0.15 eV has none, nor has a path with no top between its ends, or an end that is held or that lies over a dip. The isotope ratio is from the harmonic partition functions of the modes above. An error of 0.1 eV is a factor of 18 at 125 °C, and of 6 at 400 °C.", "forward at 125 °C": {"log10_per_second": {"HSE06": 2.5, "HISS": 0.1, "r²SCAN": 3.9}, "spread_in_decades": 3.8, "rate_over_that_with_D_for_every_moving_H": 2.9}, "forward at 400 °C": {"log10_per_second": {"HSE06": 7.0, "HISS": 5.6, "r²SCAN": 7.8}, "spread_in_decades": 2.2, "rate_over_that_with_D_for_every_moving_H": 2.0}, "reverse at 125 °C": {"log10_per_second": {"HSE06": 4.0, "HISS": 2.6, "r²SCAN": 4.7}, "spread_in_decades": 2.1, "rate_over_that_with_D_for_every_moving_H": 3.3}, "reverse at 400 °C": {"log10_per_second": {"HSE06": 7.9, "HISS": 7.1, "r²SCAN": 8.3}, "spread_in_decades": 1.2, "rate_over_that_with_D_for_every_moving_H": 2.5}}, "electrons_in_HSE06": {"gap of Si₀.₇₅Ge₀.₂₅, eV": 0.91, "start": {"iao_charges": {"H209": -0.07, "H210": -0.17, "Si100": 0.05, "Si82": 0.01, "Si90": 0.58}, "localised orbitals over the valence edge of Si₀.₇₅Ge₀.₂₅": [{"eV": 0.25, "spin": "both", "filling": 1.0, "largest_shares": {"Si81": 0.3, "Si82": 0.06, "Ge93": 0.05, "Ge91": 0.05}}]}, "top": {"iao_charges": {"H209": 0.04, "H210": -0.13, "Si100": -0.19, "Si82": -0.02, "Si90": 0.47}, "localised orbitals over the valence edge of Si₀.₇₅Ge₀.₂₅": [{"eV": 0.34, "spin": "both", "filling": 1.0, "largest_shares": {"Si100": 0.16, "H210": 0.09, "Si82": 0.07, "H209": 0.07}}]}, "end": {"iao_charges": {"H209": -0.01, "H210": 0.0, "Si100": -0.29, "Si82": -0.01, "Si90": 0.47}, "localised orbitals over the valence edge of Si₀.₇₅Ge₀.₂₅": [{"eV": 0.25, "spin": "both", "filling": 1.0, "largest_shares": {"Si100": 0.37, "Si105": 0.07, "Ge103": 0.06}}]}}, "ends_in_HSE06": {"start": [{"atom": "H209", "bonds_angstrom": {"Si100": 1.488}}, {"atom": "H210", "bonds_angstrom": {"Si90": 1.507}}, {"atom": "Si100", "bonds_angstrom": {"H209": 1.488, "Si105": 2.303, "Si92": 2.317, "Ge93": 2.401}, "bond_angles_degrees": [100.5, 109.0, 109.3, 110.0, 112.8, 115.0]}, {"atom": "Si82", "bonds_angstrom": {"Si77": 2.388, "Ge93": 2.392, "Si90": 2.399, "Si74": 2.4}, "bond_angles_degrees": [89.8, 105.2, 107.6, 108.2, 114.4, 128.9]}, {"atom": "Si90", "bonds_angstrom": {"H210": 1.507, "O108": 1.671, "Si98": 2.295, "Si82": 2.399}, "bond_angles_degrees": [92.4, 94.4, 98.1, 102.6, 120.4, 141.2]}], "end": [{"atom": "H209", "bonds_angstrom": {"H210": 0.743}}, {"atom": "H210", "bonds_angstrom": {"H209": 0.743}}, {"atom": "Si100", "bonds_angstrom": {"Si105": 2.311, "Si92": 2.331, "Ge93": 2.443}, "bond_angles_degrees": [90.4, 101.0, 103.5]}, {"atom": "Si82", "bonds_angstrom": {"Si77": 2.385, "Si90": 2.389, "Ge93": 2.396, "Si74": 2.4}, "bond_angles_degrees": [102.9, 106.2, 107.5, 110.6, 113.4, 116.4]}, {"atom": "Si90", "bonds_angstrom": {"O108": 1.686, "Si98": 2.32, "Si81": 2.379, "Si82": 2.389}, "bond_angles_degrees": [85.5, 104.0, 108.6, 110.9, 118.7, 127.8]}]}, "near_atoms_in_HSE06_angstrom": {"start": {"H210": [0.63, 0.08, 0.33], "H209": [-0.68, -1.94, 0.53], "Si90": [-0.22, 0.97, -0.54], "O108": [-1.53, 1.12, 0.49], "Si100": [0.28, -2.84, -0.17], "Si82": [0.43, -0.09, -2.59], "Ge93": [1.9, -1.53, -1.36], "O107": [-2.67, -0.61, -0.85], "Si98": [0.54, 3.07, -0.02], "O203": [1.48, 2.79, 1.3], "Si97": [-3.01, 0.54, 0.25], "O171": [3.11, 0.6, 1.14], "Si101": [3.58, -0.33, -0.11], "Si123": [2.69, 1.94, 1.94], "O197": [-3.63, -0.25, 1.54], "O172": [0.9, -0.75, 3.83], "O174": [2.2, -2.56, 2.26], "O208": [-0.7, 4.05, 0.42], "Si81": [-1.99, 2.39, -2.75], "O188": [2.17, 1.5, 3.39], "O157": [-0.45, 1.48, 3.99], "Si105": [1.63, -3.86, 1.39], "Si74": [-0.87, -1.47, -4.05], "Si127": [0.99, 0.82, 4.23], "Si92": [-0.9, -4.28, -1.54], "Si77": [1.76, 1.28, -4.03], "Si135": [1.9, -2.01, 3.75], "O200": [1.03, -4.87, 2.55]}, "top, those over 0.1 Å from the start": {"H210": [0.0, 0.0, 0.0], "H209": [-0.19, -0.92, 0.21], "Si90": [-0.67, 1.29, -1.02], "O108": [-1.71, 1.41, 0.35], "Si100": [0.15, -2.65, -0.06], "O107": [-2.7, -0.51, -0.83], "O203": [1.32, 2.58, 1.22], "Si97": [-3.11, 0.62, 0.26], "Si81": [-2.08, 2.46, -2.71], "Si105": [1.57, -3.78, 1.37], "Si92": [-0.86, -4.2, -1.48]}, "end, those over 0.1 Å from the start": {"H210": [0.12, 0.35, 1.55], "H209": [0.34, -0.36, 1.54], "Si90": [-0.73, 1.48, -1.29], "O108": [-1.52, 1.22, 0.19], "Si100": [-0.06, -2.59, 0.06], "Ge93": [1.75, -1.57, -1.22], "O107": [-2.73, -0.56, -0.94], "Si98": [0.48, 3.1, -0.15], "O203": [1.29, 2.5, 1.13], "Si123": [2.58, 1.91, 1.88], "O197": [-3.45, -0.22, 1.55], "O172": [0.92, -0.76, 3.95], "Si81": [-2.18, 2.56, -2.84], "Si105": [1.47, -3.76, 1.33], "Si92": [-0.83, -4.19, -1.46]}}, "other_routes_in_r²SCAN": ["Its top lies 0.11 eV over the given one's."], "run_times": ["r²SCAN relaxation in our DFT code (208 atoms): 37 s on 16 vCPUs (AMD EPYC).", "r²SCAN single point with a search for lower states in our DFT code, 5 runs (207 to 209 atoms): 97 to 171 s each on 16 vCPUs (AMD EPYC, Intel Xeon).", "sketches of the reaction's routes from a model of springs: 3 s on 2 vCPUs (AMD EPYC).", "searches for saddles and their ends with a learned potential, and not DFT (209 atoms): 69 s on one shared H100.", "r²SCAN single point in our DFT code, 4 runs (209 atoms): 48 to 73 s each on 16 vCPUs (AMD EPYC 9755, Intel Xeon 6975P-C, Intel Xeon Platinum 8488C).", "r²SCAN relaxation of a reaction's end in our DFT code, 7 runs (207 to 209 atoms): 66 to 219 s each on 16 vCPUs (AMD EPYC, AMD EPYC 9755, Intel Xeon).", "r²SCAN elastic band in our DFT code, 2 runs (209 atoms): 1,000 to 1,233 s each on 16 vCPUs (Intel Xeon, Intel Xeon 6975P-C).", "HSE06 relaxation in our DFT code (208 atoms): 221 s on 16 vCPUs (AMD EPYC).", "HSE06 single point with a search for lower states in our DFT code, 5 runs (207 to 209 atoms): 29 to 34 s each on one H100.", "HSE06 relaxation of a reaction's end in our DFT code, 2 runs (209 atoms): 243 to 496 s each on 16 vCPUs (AMD EPYC, Intel Xeon).", "HSE06 elastic band in our DFT code (209 atoms): 1,453 s on 32 vCPUs (AMD EPYC).", "HSE06 relaxation of a reaction's end in our DFT code (207 atoms): 16 s on one H200.", "HISS single point with a search for lower states in our DFT code, 3 runs (209 atoms): 44 to 45 s each on one H100.", "HISS single point with a search for lower states in our DFT code, 2 runs (207 to 208 atoms): 46 to 58 s each on one H200.", "r²SCAN displacements of hydrogen in our DFT code, 3 runs (209 atoms): 403 to 457 s each on 16 vCPUs (Intel Xeon)."]}